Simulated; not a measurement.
{"formula": "Ti8MoGa2", "space_group": "Immm", "property": "magnetic ground state among collinear orders", "method": {"name": "r²SCAN", "program": "dft", "known_error": "On metals with no moment on V to Ni or in an f shell in our tests, it told rightly whether a magnet has a net moment or is an antiferromagnet in 4 of 7, gave moments to 7 of 18 that have no magnetic order, and made weak magnets' moments several times too large. Its competing phases and elements may have used any of our builds. Put on one zero, their energies agreed within 0.13 meV per atom in nine of ten, but about one magnetic run in fifty ended in another state."}, "notes": ["The moments are spins alone, and a site's is that within a sphere whose radius is about 0.4 of its atom's shortest bond.", "A label such as Ti1 counts that element's sites, in the structure's order.", "r²SCAN can give a metal moments that are too large, or that the real one lacks, and can choose the wrong order."], "caution": "Some of these results are doubtful; see the notes after them.", "structure": {"cell": {"a": 4.631, "b": 6.076, "c": 13.135}, "sites": [["Ti", "4g", 0, 0.2649, 0], ["Ti", "4i", 0, 0, 0.1733], ["Ti", "8l", 0, 0.2296, 0.3615], ["Mo", "2b", 0, 0.5, 0.5], ["Ga", "4j", 0.5, 0, 0.3131]], "relaxed_in": "r²SCAN", "starting_structure": "a calculated one from the Alexandria database"}, "values": {"magnetic_order": "antiferromagnetic", "kind_of_order_is_decided_in_this_method": true, "net_moment_μB_per_formula_unit": 0.0, "site_moments_μB": {"Ti1": [0.21, -0.21], "Ti2": [0.97, -0.97], "Ti3": [0.12, -0.12], "Mo": [0.13, -0.13]}, "list_of_orders": [{"order": "the ground state's order (spins opposed in none of the Ti1–Ti2 pairs at 2.77 Å, none of the Ti1–Ti1 pairs at 2.87 Å, all of the Ti2–Ti2 pairs at 4.33 Å and none at 4.50 Å)", "energy_meV_per_magnetic_atom": -44}, {"order": "spins opposed in none of the Ti1–Ti2 pairs at 2.77 Å, all of the Ti1–Ti1 pairs at 2.87 Å, half of the Ti2–Ti2 pairs at 4.33 Å and none at 4.50 Å", "energy_meV_per_magnetic_atom": -23}, {"order": "spins opposed in all of the Ti2–Ti2 pairs at 4.33 Å and all at 4.50 Å (0.8 μB on only half of the Ti)", "energy_meV_per_magnetic_atom": -5.9}, {"order": "parallel spins", "energy_meV_per_magnetic_atom": 0}]}, "ground_state": {"method": "r²SCAN", "program": "dft", "energy_above_hull_meV_per_atom": 80}, "notes_on_the_results": {"notes": ["By their coarse meshes of k-points, the list's energies can be several meV off.", "Spins are opposed in all of the Ti2–Ti2 pairs at 4.32 Å and in none at 4.55 Å. The spins form alternating (010) layers, 3.0 Å apart.", "This is the lowest state found from 19 collinear starts. The list's distances and energies, per magnetic atom, are from rougher runs with fewer k-points, on the structure relaxed from parallel spins. With the two compared states relaxed and with the full k-points, this state lies 49 meV per magnetic atom below parallel spins. The list leaves out further states, from +0.1 up. The atoms that count as magnetic here are 1/4 of the Ti."]}}